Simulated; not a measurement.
{"formula": "Fe2Pd2Pt", "space_group": "Immm", "property": "plasma frequency and Fermi velocity", "method": {"name": "r²SCAN", "program": "The DFT code and BoltzTraP2 26.3.1", "known_error": "In our tests on 28 metals, its plasma frequencies missed the measured ones by 13% in the median and were mostly too high, most of all in the magnets Fe and FeSn, at 1.7 and 2.6 times the measured."}, "notes": ["BoltzTraP2 interpolated the bands from 1296 irreducible k-points. The sums over the Fermi surface are at 300 K, without spin–orbit coupling. The plasma frequency is Drude's, unscreened. All electrons are taken to have one mean free path λ, which isn't calculated. Correlations that make electrons heavier are left out.", "These are the figures of the magnetic order that is given, and can change much with that order.", "The remaining notes are on the crystal's structure and ground state.", "r²SCAN puts the magnetic metals Cr, Fe and Co too low in energy beside many of their compounds, so one that has been made can seem unstable, most of all where that element is among its competing phases.", "r²SCAN can give a metal moments that are too large, or that the real one lacks, and can choose the wrong order."], "structure": {"cell": {"a": 2.747, "b": 3.642, "c": 14.084}, "sites": [["Fe", "4i", 0, 0, 0.3977], ["Pd", "4i", 0, 0, 0.1954], ["Pt", "2a", 0, 0, 0]], "relaxed_in": "r²SCAN", "starting_structure": "a calculated one from the Alexandria database"}, "values": {"plasma_frequency_eV": 6.04, "rms_fermi_velocity_1e5_m_per_s": 5.64, "resistivity_times_mean_free_path_1e-16_ohm_m2": 9.26, "lowest_plasma_frequency_eV": 5.23, "highest_plasma_frequency_eV": 6.91, "resistivity_times_mean_free_path_along_best_axis_1e-16_ohm_m2": 6.62, "resistivity_times_mean_free_path_along_worst_axis_1e-16_ohm_m2": 15.9, "spin_polarisation_of_current_percent": 43}, "ground_state": {"method": "r²SCAN", "program": "dft", "energy_above_hull_meV_per_atom": 13, "magnetic_order": "ferromagnetic"}, "notes_on_the_results": {"notes": ["The plasma frequency is 6.91 eV along a, 5.86 along b and 5.23 along c, with a root mean square of 6.04.", "The resistivity times λ is 6.62 × 10⁻¹⁶ Ω m² along a, 9.10 along b and 15.9 along c, with a harmonic mean of 9.26.", "The mean plasma frequency is 5.11 eV for the majority spin and 3.22 eV for the minority spin, which add in squares. In these sums the two spins have 0.13 and 0.48 states per eV and atom, with root-mean-square velocities of 10.3 and 3.40 × 10⁵ m/s. With one relaxation time, the current's spin polarisation is 43%, in favour of the majority spin."]}, "run_times": {"this_property": ["r²SCAN single point with band energies, 6 runs (5 atoms, 1,296 k-points, spin-polarised): from 13 s (bands at 197 k-points) to 22 s (bands at 507 k-points) on 16 vCPUs (AMD EPYC), summing to 99 s.", "BoltzTraP2, band interpolation and Boltzmann transport, 3 runs (5 atoms, 14 bands): from 23 s (197 irreducible k-points) to 26 s (507 irreducible k-points) on 4 vCPUs (AMD EPYC), summing to 72 s.", "Together these used 31 vCPU-minutes."]}}